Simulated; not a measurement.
{"formula": "ZrNbRu2Si2", "space_group": "Pm", "property": "Mössbauer parameters", "of": {"nucleus": "99Ru"}, "method": {"name": "r²SCAN", "program": "dft", "known_error": "In our tests its isomer shifts missed 11 measured ones by 0.06 mm/s on average, of a range of 1.9."}, "notes": ["The parameters are for atoms at rest. Velocities are for the γ ray of 89.4 keV. The coupling is eQVzz, for the excited level's tabulated quadrupole moment Q of +231 mb (Stone, IAEA, INDC(NDS)-0833, 2021). A site's number counts its element's sites in the structure's order.", "The isomer shift is against Ru metal, from the density at the nucleus by a straight line that is fitted to the measured shifts of 11 sites. Four of those are complex ions, which we calculated in salts of our own choice. We haven't compared this nucleus's calculated couplings with measured ones."], "caution": "Some of these results are doubtful; see the notes after them.", "structure": {"cell": {"a": 6.554, "b": 3.748, "c": 11.191, "beta": 90.42}, "sites": [["Zr", "1a", 0, 0, 0], ["Zr", "1a", 0.0007, 0, 0.5814], ["Zr", "1a", 0.5022, 0, 0.0829], ["Nb", "1a", 0.1398, 0, 0.2925], ["Nb", "1a", 0.5003, 0, 0.4978], ["Nb", "1a", 0.6328, 0, 0.7874], ["Ru", "1b", 0.3356, 0.5, 0.6672], ["Ru", "1b", 0.3339, 0.5, 0.913], ["Ru", "1b", 0.4706, 0.5, 0.2939], ["Ru", "1b", 0.8368, 0.5, 0.4144], ["Ru", "1b", 0.8359, 0.5, 0.1689], ["Ru", "1b", 0.9651, 0.5, 0.7882], ["Si", "1a", 0.2222, 0, 0.791], ["Si", "1a", 0.7254, 0, 0.2954], ["Si", "1b", 0.2107, 0.5, 0.129], ["Si", "1b", 0.2155, 0.5, 0.456], ["Si", "1b", 0.7028, 0.5, 0.6225], ["Si", "1b", 0.7074, 0.5, 0.952]], "relaxed_in": "r²SCAN", "starting_structure": "a calculated one from the Materials Project"}, "values": {"sites": {"Ru1": {"isomer_shift_mm_per_s": -0.2, "quadrupole_coupling_mm_per_s": 0.02}, "Ru2": {"isomer_shift_mm_per_s": -0.2, "quadrupole_coupling_mm_per_s": -0.19, "Vzz_1e21_V_per_m2": -2.49, "asymmetry": 0.55, "Vzz_axis": "at 51° to its shortest bond (to Si)"}, "Ru3": {"isomer_shift_mm_per_s": -0.2, "quadrupole_coupling_mm_per_s": 0.06, "Vzz_1e21_V_per_m2": 0.79, "asymmetry": 0.34, "Vzz_axis": "along b"}, "Ru4": {"isomer_shift_mm_per_s": -0.21, "quadrupole_coupling_mm_per_s": -0.21, "Vzz_1e21_V_per_m2": -2.72, "asymmetry": 0.8, "Vzz_axis": "at 51° to its shortest bond (to Si)"}, "Ru5": {"isomer_shift_mm_per_s": -0.21, "quadrupole_coupling_mm_per_s": -0.21, "Vzz_1e21_V_per_m2": -2.76, "asymmetry": 0.56, "Vzz_axis": "at 50° to its shortest bond (to Si)"}, "Ru6": {"isomer_shift_mm_per_s": -0.2, "quadrupole_coupling_mm_per_s": 0.16, "Vzz_1e21_V_per_m2": 2.02, "asymmetry": 0.72, "Vzz_axis": "along b"}}, "mean_isomer_shift_mm_per_s": -0.2}, "ground_state": {"method": "r²SCAN", "program": "dft", "energy_above_hull_meV_per_atom": 26, "magnetic_order": "none"}, "notes_on_the_results": {"notes": ["At Ru1, a coarser mesh of k-points changes the quadrupole coupling by 0.01 mm/s.", "So its gradient, in 10²¹ V/m², isn't given as a value: Vzz = +0.30 at 50° to its shortest bond (to Si) and η = 0.50.", "At Ru3, a coarser mesh of k-points changes the quadrupole coupling by 0.01 mm/s.", "At Ru4, a coarser mesh of k-points changes the quadrupole coupling by 0.01 mm/s.", "At Ru6, a coarser mesh of k-points changes the quadrupole coupling by 0.03 mm/s.", "By Löwdin's projections, Ru2's d orbitals hold 7.42 electrons, and dxy + dx²−y² − (dxz + dyz)/2 − dz² is +0.12, with z along the axis of Vzz; Ru4's d orbitals hold 7.42 electrons, and dxy + dx²−y² − (dxz + dyz)/2 − dz² is +0.11, with z along the axis of Vzz; Ru5's d orbitals hold 7.41 electrons, and dxy + dx²−y² − (dxz + dyz)/2 − dz² is +0.14, with z along the axis of Vzz. These counts move charge from anions to cations, so they compare only between sites with like neighbours, and to about 0.03 electron. A positive imbalance makes Vzz more positive, but uneven p orbitals, which aren't counted, often outweigh it."]}, "run_times": {"this_property": ["r²SCAN single point with electric field gradients, 2 runs (18 atoms): 35 s (336 k-points) and 65 s (672 k-points) on 16 vCPUs (AMD EPYC).", "r²SCAN single point (18 atoms, 336 k-points): 49 s on 16 vCPUs (AMD EPYC).", "Together these used 40 vCPU-minutes."]}}